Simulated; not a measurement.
{"material": "amorphous SiO₂/largely crystalline HfO₂ with an oxide layer of 75% Gd and 25% Ra", "family": "dipole layers between amorphous silica and largely crystalline hafnia", "design": {"dopant": "Gd", "codopant": "Ra", "share": 25}, "added_cations_1e14_per_cm2": {"Gd": 5.44, "Ra": 1.81}, "method": "Learned potentials made this structure. NEP89 quenched the two films, and PET-MAD relaxed them, and then, with every mass set to 25 u, melted the middle of the stack at 5000 K, held it at 3200 K for 4.5 ps, cooled it to 1400 K in 9 ps and then to 100 K, and relaxed it. r²SCAN in VASP at 420 eV (PAW, Γ point, dipole correction) then relaxed it for up to 12 steps, towards 0.12 eV/Å. Atoms tagged 0 stayed where the potentials put them, and those tagged 2 moved as one body. A threshold shift is the vacuum step of a blank, which is the same stack with a layer of HfO₂, less this stack's. The learned potential is poor for open 4f shells, so it melted Y in place of Gd, and only the DFT relaxation tells the two apart. There Gd is trivalent, with its 4f electrons held in the core, so their levels are left out of the gap. Our DFT code has no PAW file of Eu, Gd or Yb with 4f in the core, so VASP calculated these cells. The undoped ones are our DFT code's.", "check_against_measurements": "This method missed its check: for six elements, differences between mean shifts were 0.32 V off, where 0.25 was allowed and predicting no change gives 0.44. That supports a large change's direction, and not its size. The other quantities are unchecked. Measured with Gd alone, in other stacks: about −0.35 V from a cap of unknown dose, though +0.11 V without the gate's silicon overlayer (Caraveo-Frescas et al., Applied Physics Letters, 2012). No measured shift was compared for Ra.", "limits": "There is no silicon channel, gate metal or fixed charge, and the layer was put at the interface by hand. The potentials have no explicit long-range electrostatics. PET-MAD's energies favour large dipoles more than r²SCAN's do, so it probably exaggerates differences between layers. The slab's free faces can set its gap. The melt's height is fixed by an assumed volume for each oxide, which the added thickness mostly repeats.", "note": "This is one small glass. Its step scatters from glass to glass by 0.6 to 1.2 V, depending on the layer, so only the mean of many is a prediction. A state's shares are of its weight inside VASP's PAW spheres, and another division would give other shares.", "zero_of_the_shifts": "The blank only adds HfO₂ to HfO₂, which should shift nothing, yet its vacuum step lies 0.26 ± 0.05 V from that of the stack with no layer, for an unknown cause. So the zero of these shifts is unsure by about that much, and those from the blank were mostly more negative than the measured ones.", "threshold_shift_of_all_cells_V": {"mean": -0.665, "standard_error": 0.073, "cells": 128, "mean_from_the_stack_with_no_layer": -0.4}, "r2SCAN": {"vacuum_step_hafnia_less_silica_eV": -1.194, "slab_gap_eV": 3.984, "highest_filled_state_shares": {"Si": 0.0, "O": 0.9, "Hf": 0.09, "Gd": 0.01, "Ra": 0.0}, "lowest_empty_state_shares": {"Si": 0.02, "O": 0.27, "Hf": 0.2, "Gd": 0.41, "Ra": 0.1}, "threshold_shift_V": -1.208, "largest_force_left_eV_per_angstrom": 0.209, "dopants": {"Gd": {"effective_coordination_number": 5.13, "oxygen_bond_angstrom": 2.273, "share_of_its_oxygens_on_Si": 0.44, "share_of_its_oxygens_on_Hf": 0.63}, "Ra": {"effective_coordination_number": 4.78, "oxygen_bond_angstrom": 2.738, "share_of_its_oxygens_on_Si": 0.2, "share_of_its_oxygens_on_Hf": 0.8}}, "Si_O_Si_bridges": 42, "oxygens_on_one_Si": 12, "O_O_bonds": 0}, "structure_from_the_learned_potentials": {"cell_angstrom": [10.5, 10.5, 29.0], "elements": "Si O O O O O Si Si Si O O Si O O O O Si O Si O O Si Si O O O Si O O Si O O Si Si O Si O Si O O Si Si Si O O O O O Si O O O O O O O O O Si O O O Si O Si O Si O O O Si O Hf Hf Hf O O O O O O O O O O O O Hf Hf Hf O O Hf Hf Hf O Hf Hf O Hf Hf O O O O O Hf O O O Hf Hf O Hf O O O Hf O Hf O O O O O O O O Hf O O O O O O Hf Hf Hf O Hf O O O O Gd O Ra Gd O O O O O Gd O Gd O Ra Gd Gd O O O", "tags": "1110001011101001010110000001010001111000110010010101001010110110100101012222112221122111111211222121212111221111211122122111122222122121222111221111111111111111111", "positions_angstrom": [[9.661, 5.944, 10.835], [8.932, 4.963, 9.683], [6.765, 7.469, 12.261], [1.648, 9.165, 5.411], [3.771, 7.743, 5.033], [7.476, 1.032, 5.674], [0.499, 4.601, 13.12], [8.667, 5.42, 8.087], [2.042, 7.016, 14.314], [1.574, 8.554, 14.031], [0.618, 3.59, 14.358], [5.131, 8.196, 5.82], [2.538, 0.383, 13.217], [7.151, 5.95, 7.967], [3.136, 3.356, 6.976], [2.295, 7.106, 15.954], [9.757, 3.975, 6.064], [0.166, 10.071, 12.382], [4.71, 3.02, 6.948], [4.612, 0.263, 9.621], [1.891, 4.257, 9.202], [0.182, 9.459, 6.027], [2.316, 7.725, 5.729], [6.136, 0.165, 7.696], [9.752, 8.157, 5.689], [8.655, 4.036, 7.253], [6.038, 0.501, 6.136], [3.806, 8.029, 9.621], [9.465, 2.635, 5.259], [1.975, 5.049, 10.628], [4.958, 1.707, 6.01], [1.26, 6.576, 5.31], [10.224, 6.617, 5.874], [4.766, 9.244, 10.183], [6.68, 2.601, 14.387], [5.739, 1.237, 8.929], [8.785, 7.294, 10.687], [5.891, 5.716, 6.978], [1.317, 1.88, 8.278], [0.708, 3.971, 6.782], [7.527, 8.303, 11.114], [5.424, 2.783, 13.386], [0.189, 0.71, 8.436], [9.818, 6.382, 7.446], [9.1, 1.698, 11.867], [0.458, 9.828, 7.603], [9.933, 0.17, 5.311], [6.94, 1.668, 9.887], [9.016, 1.282, 6.027], [9.545, 4.999, 12.226], [6.062, 6.858, 5.804], [10.289, 0.33, 9.943], [9.345, 1.273, 7.648], [4.539, 5.926, 7.87], [3.409, 5.618, 10.954], [2.402, 7.455, 7.339], [8.299, 9.681, 11.5], [9.585, 5.311, 5.136], [1.159, 10.117, 13.63], [4.862, 1.52, 12.473], [4.741, 8.423, 7.391], [4.256, 9.433, 11.72], [9.558, 0.24, 11.401], [5.104, 2.772, 8.492], [4.122, 0.118, 12.832], [5.697, 9.625, 5.313], [1.774, 3.389, 7.847], [0.724, 6.166, 10.527], [5.662, 4.224, 6.378], [4.874, 10.036, 14.108], [3.788, 7.325, 8.146], [6.327, 8.714, 10.075], [4.381, 4.547, 23.527], [7.882, 9.799, 23.546], [6.131, 1.882, 22.431], [7.881, 0.767, 22.153], [4.472, 7.122, 18.313], [2.773, 4.584, 19.778], [6.133, 8.505, 23.915], [4.382, 3.294, 21.942], [7.885, 8.548, 21.96], [3.493, 6.568, 13.834], [4.444, 2.27, 18.216], [6.129, 5.694, 23.96], [6.128, 0.448, 23.967], [4.418, 10.041, 18.173], [7.884, 10.421, 18.33], [9.615, 6.601, 18.341], [4.36, 8.626, 19.84], [6.357, 6.278, 18.672], [5.89, 4.64, 19.787], [4.381, 0.766, 22.145], [4.566, 6.317, 15.775], [1.002, 3.442, 19.663], [4.381, 9.801, 23.542], [0.881, 0.768, 22.146], [0.881, 4.548, 23.533], [7.739, 3.491, 19.786], [4.384, 8.546, 21.959], [8.001, 9.048, 19.883], [7.88, 4.546, 23.531], [0.92, 7.706, 18.346], [2.631, 0.451, 23.963], [5.872, 5.895, 14.388], [9.699, 7.381, 16.447], [6.079, 7.386, 20.366], [2.633, 7.137, 22.44], [9.628, 3.255, 23.906], [6.148, 2.11, 20.31], [9.616, 2.691, 20.011], [4.338, 3.389, 19.897], [0.893, 9.004, 19.915], [9.634, 8.507, 23.916], [4.656, 10.12, 16.053], [9.626, 7.441, 20.227], [1.421, 2.507, 17.878], [7.882, 6.022, 22.147], [9.63, 1.885, 22.435], [1.004, 10.256, 18.036], [9.633, 7.138, 22.441], [2.633, 5.695, 23.96], [9.722, 10.026, 20.172], [2.698, 9.966, 19.979], [7.782, 7.701, 18.316], [2.596, 2.074, 20.225], [2.632, 3.255, 23.898], [0.877, 3.295, 21.949], [9.632, 0.45, 23.967], [2.631, 1.884, 22.429], [7.881, 3.295, 21.946], [3.408, 4.713, 16.587], [9.631, 5.695, 23.961], [0.883, 6.02, 22.146], [3.008, 0.812, 16.293], [0.882, 8.545, 21.959], [2.679, 0.852, 18.418], [0.881, 9.802, 23.542], [6.132, 7.137, 22.439], [6.13, 3.253, 23.9], [6.146, 0.817, 18.622], [2.664, 7.426, 20.307], [6.09, 9.89, 20.085], [4.383, 6.02, 22.142], [2.631, 8.507, 23.913], [5.045, 5.992, 12.35], [5.26, 8.189, 16.001], [7.656, 7.814, 14.78], [7.768, 3.103, 11.124], [5.903, 3.873, 12.217], [6.049, 5.349, 16.902], [7.281, 2.634, 18.025], [6.075, 0.848, 16.493], [0.852, 6.101, 13.721], [2.475, 6.141, 18.328], [4.22, 3.16, 14.456], [5.792, 3.193, 16.307], [0.444, 5.042, 18.563], [9.444, 1.39, 16.948], [0.827, 8.772, 16.398], [2.369, 3.0, 15.666], [0.401, 0.046, 14.991], [8.216, 5.187, 18.857], [1.473, 4.126, 11.905]]}, "structure_after_r2SCAN": {"cell_angstrom": [10.5, 10.5, 29.0], "elements": "Si O O O O O Si Si Si O O Si O O O O Si O Si O O Si Si O O O Si O O Si O O Si Si O Si O Si O O Si Si Si O O O O O Si O O O O O O O O O Si O O O Si O Si O Si O O O Si O Hf Hf Hf O O O O O O O O O O O O Hf Hf Hf O O Hf Hf Hf O Hf Hf O Hf Hf O O O O O Hf O O O Hf Hf O Hf O O O Hf O Hf O O O O O O O O Hf O O O O O O Hf Hf Hf O Hf O O O O Gd O Ra Gd O O O O O Gd O Gd O Ra Gd Gd O O O", "tags": "1110001011101001010110000001010001111000110010010101001010110110100101012222112221122111111211222121212111221111211122122111122222122121222111221111111111111111111", "positions_angstrom": [[9.639, 5.969, 10.81], [8.932, 4.966, 9.67], [6.789, 7.495, 12.306], [1.648, 9.165, 5.411], [3.771, 7.743, 5.033], [7.476, 1.032, 5.674], [0.472, 4.647, 13.088], [8.667, 5.42, 8.087], [2.037, 7.072, 14.259], [1.597, 8.617, 13.998], [0.534, 3.632, 14.322], [5.131, 8.196, 5.82], [2.454, 0.465, 13.115], [7.151, 5.95, 7.967], [3.136, 3.356, 6.976], [2.27, 7.114, 15.902], [9.757, 3.975, 6.064], [0.124, 9.989, 12.332], [4.71, 3.02, 6.948], [4.611, 0.266, 9.609], [1.858, 4.268, 9.186], [0.182, 9.459, 6.027], [2.316, 7.725, 5.729], [6.136, 0.165, 7.696], [9.752, 8.157, 5.689], [8.655, 4.036, 7.253], [6.038, 0.501, 6.136], [3.762, 8.049, 9.601], [9.465, 2.635, 5.259], [1.945, 5.081, 10.597], [4.958, 1.707, 6.01], [1.26, 6.576, 5.31], [10.224, 6.617, 5.874], [4.723, 9.247, 10.177], [6.626, 2.603, 14.209], [5.747, 1.239, 8.935], [8.732, 7.292, 10.645], [5.891, 5.716, 6.978], [1.317, 1.88, 8.278], [0.708, 3.971, 6.782], [7.494, 8.303, 11.11], [5.331, 2.772, 13.255], [0.189, 0.71, 8.436], [9.818, 6.382, 7.446], [9.086, 1.661, 11.907], [0.458, 9.828, 7.603], [9.933, 0.17, 5.311], [6.965, 1.657, 9.877], [9.016, 1.282, 6.027], [9.525, 5.038, 12.206], [6.062, 6.858, 5.804], [10.287, 0.354, 9.939], [9.345, 1.273, 7.648], [4.539, 5.926, 7.87], [3.374, 5.669, 10.882], [2.402, 7.455, 7.339], [8.26, 9.693, 11.414], [9.585, 5.311, 5.136], [1.116, 10.154, 13.573], [4.805, 1.518, 12.314], [4.741, 8.423, 7.391], [4.175, 9.434, 11.695], [9.535, 0.222, 11.382], [5.104, 2.772, 8.492], [4.038, 0.157, 12.762], [5.697, 9.625, 5.313], [1.774, 3.389, 7.847], [0.696, 6.197, 10.494], [5.662, 4.224, 6.378], [4.76, 10.13, 14.072], [3.788, 7.325, 8.146], [6.263, 8.664, 10.09], [4.335, 4.575, 23.44], [7.835, 9.827, 23.458], [6.085, 1.91, 22.343], [7.835, 0.795, 22.066], [4.455, 7.163, 18.256], [2.74, 4.565, 19.686], [6.087, 8.533, 23.827], [4.336, 3.322, 21.855], [7.839, 8.576, 21.872], [3.478, 6.599, 13.784], [4.385, 2.272, 18.148], [6.083, 5.722, 23.872], [6.082, 0.476, 23.879], [4.376, 10.043, 18.113], [7.847, 10.455, 18.273], [9.576, 6.618, 18.298], [4.324, 8.658, 19.766], [6.329, 6.297, 18.624], [5.833, 4.646, 19.694], [4.335, 0.794, 22.058], [4.515, 6.313, 15.725], [0.965, 3.448, 19.587], [4.335, 9.829, 23.455], [0.835, 0.796, 22.058], [0.835, 4.576, 23.445], [7.685, 3.501, 19.697], [4.338, 8.574, 21.871], [7.938, 9.077, 19.801], [7.834, 4.574, 23.443], [0.854, 7.741, 18.31], [2.585, 0.479, 23.876], [5.772, 5.723, 14.357], [9.712, 7.33, 16.394], [6.053, 7.421, 20.294], [2.587, 7.164, 22.352], [9.582, 3.283, 23.818], [6.103, 2.125, 20.232], [9.568, 2.732, 19.922], [4.302, 3.381, 19.822], [0.829, 9.051, 19.854], [9.588, 8.535, 23.828], [4.612, 10.103, 16.008], [9.577, 7.459, 20.171], [1.399, 2.522, 17.825], [7.836, 6.05, 22.06], [9.584, 1.913, 22.347], [0.94, 10.302, 18.027], [9.587, 7.166, 22.353], [2.587, 5.723, 23.873], [9.654, 10.03, 20.142], [2.66, 9.978, 19.916], [7.755, 7.712, 18.241], [2.558, 2.079, 20.161], [2.586, 3.283, 23.81], [0.831, 3.322, 21.861], [9.586, 0.478, 23.88], [2.585, 1.912, 22.341], [7.835, 3.323, 21.858], [3.41, 4.685, 16.489], [9.585, 5.723, 23.873], [0.837, 6.047, 22.059], [2.932, 0.74, 16.249], [0.836, 8.573, 21.871], [2.635, 0.852, 18.364], [0.835, 9.83, 23.454], [6.086, 7.165, 22.351], [6.084, 3.281, 23.812], [6.115, 0.839, 18.529], [2.631, 7.446, 20.24], [6.037, 9.921, 20.007], [4.337, 6.048, 22.054], [2.585, 8.535, 23.825], [5.041, 6.03, 12.294], [5.193, 8.18, 15.904], [7.613, 7.683, 14.852], [7.746, 3.1, 11.186], [5.794, 3.881, 12.105], [6.036, 5.418, 16.843], [7.218, 2.665, 17.948], [6.0, 0.869, 16.423], [0.859, 6.144, 13.664], [2.433, 6.175, 18.279], [4.129, 3.072, 14.338], [5.745, 3.249, 16.173], [0.388, 5.056, 18.535], [9.42, 1.513, 16.866], [0.79, 8.827, 16.352], [2.296, 2.951, 15.591], [0.359, 0.12, 14.917], [8.172, 5.208, 18.814], [1.449, 4.162, 11.878]]}, "run_times": ["melt and quench of 2 cells with the learned potential PET-MAD, 64 runs (163 atoms): 2,218 to 5,334 s each on 4 vCPUs (AMD EPYC, Intel Xeon).", "r²SCAN relaxation in VASP, 128 runs (163 atoms): 1,166 to 4,806 s each on 16 vCPUs (AMD EPYC, Intel Xeon).", "HSE06 single point in VASP, 4 runs (163 atoms): 1,309 to 2,585 s each on 16 vCPUs (AMD EPYC, Intel Xeon)."]}